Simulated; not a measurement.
{"formula": "CrNi12In3", "space_group": "P4/mmm", "property": "magnetic ground state among collinear orders", "method": {"name": "r²SCAN", "program": "dft", "known_error": "On metals of V to Ni other than oxides and halides in our tests, it told rightly whether a magnet has a net moment or is an antiferromagnet in 82 of 96, made strong magnets' net moments 14% too large on average, and gave moments to 13 of 22 that have no magnetic order. Its competing phases and elements may have used any of our builds. Put on one zero, their energies agreed within 0.13 meV per atom in nine of ten, but about one magnetic run in fifty ended in another state."}, "notes": ["The moments are spins alone, and a site's is that within a sphere whose radius is about 0.4 of its atom's shortest bond.", "A label such as Ni1 counts that element's sites, in the structure's order.", "Moments that are too large can reverse the polarisation's sign, as they do in iron.", "r²SCAN puts the magnetic metals Cr, Fe and Co too low in energy beside many of their compounds, so one that has been made can seem unstable, most of all where that element is among its competing phases.", "In our tests r²SCAN made most magnetic metals' net moments too large, a few by over half. A weak moment can be several times too large, and even a large one may not be real."], "caution": "Some of these results are doubtful; see the notes after them.", "structure": {"cell": {"a": 3.657, "c": 14.585}, "sites": [["Cr", "1a", 0, 0, 0], ["Ni", "1c", 0.5, 0.5, 0], ["Ni", "1d", 0.5, 0.5, 0.5], ["Ni", "2h", 0.5, 0.5, 0.2429], ["Ni", "4i", 0, 0.5, 0.1138], ["Ni", "4i", 0, 0.5, 0.3718], ["In", "1b", 0, 0, 0.5], ["In", "2g", 0, 0, 0.2439]], "relaxed_in": "r²SCAN", "starting_structure": "a guess, made by putting other elements into a structure that a learned potential had relaxed, and scaling its cell"}, "values": {"magnetic_order": "ferrimagnetic", "kind_of_order_is_decided_in_this_method": true, "net_moment_μB_per_formula_unit": 0.57, "magnetisation_T": 0.034, "site_moments_μB": {"Cr": -2.33, "Ni1": 0.29, "Ni2": 0.39, "Ni3": 0.24, "Ni4": 0.23, "Ni5": 0.36}, "spin_polarisation_at_fermi_level_percent": -73, "list_of_orders": [{"order": "parallel spins on Cr with Ni1, Ni2 and Ni5 opposed", "energy_meV_per_magnetic_atom": -63}, {"order": "spins opposed in none of the Cr–Cr pairs at 3.65 Å and all at 14.60 Å", "energy_meV_per_magnetic_atom": -25}, {"order": "parallel spins on Cr with Ni1 and Ni4 opposed", "energy_meV_per_magnetic_atom": 0}, {"order": "spins opposed in all of the Cr–Cr pairs at 3.65 Å and all at 14.60 Å", "energy_meV_per_magnetic_atom": 12.6}]}, "ground_state": {"method": "r²SCAN", "program": "dft", "energy_above_hull_meV_per_atom": 59}, "notes_on_the_results": {"notes": ["By their coarse meshes of k-points, the list's energies can be several meV off.", "The polarisation is averaged over about 0.1 eV, and is negative since it favours the minority spin.", "This is the lowest state found from eight collinear starts. The list's distances and energies, per Cr, are from rougher runs with fewer k-points, on the structure relaxed from parallel spins. With the two compared states relaxed and with the full k-points, the best other state whose large spins aren't parallel lies 34 meV per Cr higher. The list leaves out further states, from +13.7 up."]}}